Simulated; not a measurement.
{"formula": "SrCaIr4", "space_group": "F-43m", "property": "orbital make-up of the electronic states", "method": {"name": "r²SCAN, with Löwdin's projections of the states", "program": "our DFT code", "known_error": "In our tests on 61 crystals, our DFT code and VASP agreed within 0.05 eV on a centre and 1 point on a share nine times in ten, but another choice of orbitals often changes a share by 10 to 60% of itself, and typically moves a centre by 0.1 eV, or by 0.3 for an early metal's d and 0.7 for a metal's p."}, "notes": ["Our DFT code projects the states on free atoms' orbitals, made orthogonal by Löwdin's method, and our own script averages over energy, so counts and shares are approximate.", "A shell's centre is the mean energy of the middle 80% of its filled states, over all its element's atoms, and its marks are the means around their 10% and 90% points. Its count includes its share of the bonds, so a formally empty shell has one too.", "Energies are from the Fermi level, and states are counted down to −12 eV. A shell may have gaps between its marks, so its centre is a mean and needn't be a level. Weight in a distant band can pull a mark far out, and the centre too.", "Densities of states are of both spins, and are converged to about 5%, except beside narrow peaks and in dips. Those at the Fermi level are averaged over about 0.1 eV, so beside a steep edge they take in its tail.", "The rest of the states lies in shells that aren't named, such as most elements' outer s, or in no orbital, as between the atoms. Most metals' empty p shells aren't projected on, so their neighbours' counts and shares take in part of that weight.", "The empty d shells of Sr and Ca are projected on for the shares, and not for the counts.", "The d shells of Sr and Ca are wide enough to take in part of the neighbours' states, so their weight at the Fermi level can be too high.", "These states are calculated without spin–orbit coupling, which would split Ir 5d."], "caution": "The crystal's structure or ground state is in some doubt; see the notes after the results.", "structure": {"cell": {"a": 7.618}, "sites": [["Sr", "4a", 0, 0, 0], ["Ca", "4c", 0.25, 0.25, 0.25], ["Ir", "16e", 0.6248, 0.6248, 0.6248]], "relaxed_in": "r²SCAN", "starting_structure": "a calculated one from the Alexandria database"}, "values": {"filled_shells": {"Ir 5d": {"electrons_per_atom": 8.1, "centre_eV": -2.57, "lower_mark_eV": -4.8, "upper_mark_eV": -0.5}}, "states_at_the_fermi_level_per_eV_per_atom": 0.61, "mean_states_per_eV_per_atom_in_ranges_from_the_fermi_level": {"−1.5 to 0 eV": 1.2, "−0.3 to 0 eV": 0.94, "0 to 0.3 eV": 0.66, "0 to 1.5 eV": 0.55}, "shares_at_the_fermi_level_percent": {"Ir 5d": 89, "Sr 4d": 3, "Ca 3d": 2, "the rest": 7}, "states_at_the_fermi_level_per_eV_per_atom_of_its_element": {"Sr 4d": 0.098, "Ca 3d": 0.074, "Ir 5d": 0.82}}, "ground_state": {"method": "r²SCAN", "program": "our DFT code", "energy_above_hull_meV_per_atom": 48, "magnetic_order": "ferromagnetic"}, "notes_on_the_results": {"notes": ["Within 1.5 eV of the Fermi level the density of states, per eV and atom and averaged over about 0.1 eV, is highest (1.76) at −0.65 eV. Within 1.5 eV of the Fermi level it is lowest (0.34) at +0.75 eV.", "The remaining notes are on the crystal's structure and ground state.", "DFT often gives a metal weak moments that the real one lacks, so this one's may not be real.", "Spin–orbit coupling takes the ground state's density of states at the Fermi level from 0.61 to 0.91 per eV per atom. So large a change may come from a sharp peak, and is then unreliable.", "Spin–orbit coupling takes the ground state's largest spin moment from 0.24 to 0.13 μB."]}, "run_times": {"this_property": ["Our DFT code, r²SCAN single point with density of states, 2 runs (6 atoms, 8×8×8 k-mesh, 15×15×15 k-mesh for the density of states, spin-polarised): 77 s each on 4 vCPUs (AMD EPYC).", "Of these, the runs added for the analysis of the shells (methods run: r²SCAN) used 5.1 vCPU-minutes.", "Of these, the runs added for the analysis of the Fermi level (methods run: r²SCAN) used 5.1 vCPU-minutes.", "A calculation may also rest on runs that weren't added for it."]}}